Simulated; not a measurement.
{"formula": "Al2O3", "space_group": "R-3c", "property": "relaxed structure and ground state", "method": {"name": "PBE", "program": "dft", "in_general": "The crystal is relaxed with density functional theory in a plane-wave PAW code, using PBE, a GGA functional, with spin. DFT starts from a learned potential's guess (PET-MAD or PET-OMat) where that lies near the starting structure, and from the starting structure too where the guess goes far. A few collinear magnetic orders are tried wherever a moment survives, and the relaxation keeps the starting symmetry unless such an order lowers it. All this is at 0 K, for perfectly ordered crystals, without zero-point energy, spin–orbit coupling, a Hubbard U or long-range dispersion forces."}, "structure": {"cell": {"a": 4.809, "c": 13.124}, "sites": [["Al", "12c", 0, 0, 0.1479], ["O", "18e", 0.3061, 0, 0.25]], "relaxed_in": "PBE", "starting_structure": "a measured one from the Crystallography Open Database", "before_relaxation": {"space_group": "R-3c", "cell": {"a": 4.758, "c": 12.99}, "sites": [["Al", "12c", 0, 0, 0.1477], ["O", "18e", 0.3062, 0, 0.25]]}}, "values": {"volume_Å3_per_atom": 8.76, "density_g_per_cm3": 3.86, "formation_energy_eV_per_atom": -2.978, "band_gap_eV": 5.85, "least_direct_gap_eV": 5.85, "magnetic_order": "none"}, "measured": ["Measured at 298 K: a = 4.758 Å and c = 12.990 Å (Schreyer et al., Journal of Applied Crystallography, 2014; COD 2300448). The relaxed volume is 3.2% larger. In the measured cell, the relaxed fractional coordinates put every atom within 0.01 Å of its measured place."], "notes_on_the_results": {"notes": ["Relaxed Al₂O₃: space group R-3c, 10 atoms in the primitive cell, 8.76 Å³ per atom, 3.86 g/cm³", "Neighbours: Al has 6 O (3 at 1.87 and 3 at 1.99 Å) [AlO₆ octahedron, angles 80 to 101°]. O has 4 Al (2 at 1.87 and 2 at 1.99 Å). The shortest Al–Al distance is 2.68 Å.", "Formation energy: −2.978 eV per atom, from fcc Al (space group Fm-3m) and O₂ molecules.", "Magnetism: no moments survive from a start with parallel spins.", "Band gap (PBE): 5.85 eV, direct, at Γ."]}, "run_times": {"this_calculation": ["PBE single point, 2 runs (10 atoms): 2 s (100 k-points, spin-polarised) and 5 s (448 k-points) on 4 vCPUs (Intel Xeon).", "PBE relaxation (10 atoms, 100 k-points, 6 steps): 4 s on 4 vCPUs (Intel Xeon).", "PBE single point with band energies, 2 runs (10 atoms, 100 k-points): 1 s (bands at 11 k-points) and 8 s (bands at 101 k-points) on 4 vCPUs.", "Together these used 80 vCPU-seconds."]}}